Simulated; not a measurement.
{"fragment": "SiH2I", "formula": "SiH2I", "covered_by": "Me-amd*, 3 in the cell, or 1.9 a nm²", "abbreviations": {"Me-amd": "N,N'-dimethylacetamidinate, C4H9N2"}, "face": "NiSi(111)", "about": "Part of a network of reactions for the thermal atomic layer deposition of NiSi on itself. The slab was cut from the crystal at rev-vdW-DF2's lattice (a = 5.156, b = 3.364, c = 5.600 Å), and is 8.2 Å thick, with its lowest 57% of atoms held and Ni and Si outermost. In rev-vdW-DF2 it had the lowest surface energy, by only 1 to 3%, of 39 endings of 9 low-index faces that aren't polar, each in its smallest cell, at chemical potentials midway between those of the film's equilibria with its two neighbouring solids. In rev-vdW-DF2's tests of this slab with Cl, CO and an adatom, a finer k-mesh than the energies' moved an energy of adsorption by up to 0.01 eV (0.8%), a wider cell (where the site was the same) by 0.009 eV (0.7%), and more held layers by 0.03 eV (2.3%), where the percentages are of those energies' mean size.", "method": "Plane-wave PAW DFT in our DFT code. rev-vdW-DF2 made the structures and vibrations, from starts that learned potentials proposed, and r²SCAN+rVV10, optB88-vdW and RPBE are single points on those structures. optB88-vdW is close kin to rev-vdW-DF2, so their agreement shows little. RPBE has no dispersion, so it binds large fragments too weakly, to the slab and to each other. A star marks what is adsorbed. Energies are electronic, with no zero-point energy unless they say so. PET-MAD ran with D3 dispersion. The slab is Ni56Si64, with its lowest 68 atoms held, in a cell of 1.54 nm² by 25 Å, with a dipole correction. Its k-mesh is 2×2 shifted for structures and 3×3 shifted for energies, which are extrapolated from a Gaussian smearing of 0.2 eV. Each energy had a search for lower electronic states. rev-vdW-DF2's also tested for a magnet, and the other methods have spin only where it found one. In a bond or a structure the slab's atoms are marked (s) and the layer's (l), and z is from the slab's highest atom under the layer alone. Atoms count as bonded within 1.22 times the sum of their covalent radii plus 0.1 Å, and hollows of different stacking aren't told apart. Wavenumbers are with the slab held still, so by the reduced mass the stretch of a bond to one of its atoms is too low, by up to about half where that atom is much the lighter. The layer is held still too, so the stretch of a heavy atom's bond to one of its light atoms can be several times too low. The layer's copies are spectators, and whatever the equation names is added to them. Every structure has that same count, which stay whole on the slab but are arranged anew, and its energy is taken against the layer alone, as its own search arranged it, which needn't be the lowest way. What is added can squeeze the spectators into the rest of a small cell, which can cost more than on a wide face at this coverage. Only a metal atom that is added, bare or in a complex, may bond to spectators, and not if one of its ligands is their like. Any other bond to one counts as another species, and so as another step. Whether such a layer would form, or last at a process's temperature, isn't tested here.", "the_layer_alone_in_rev-vdW-DF2": {"copies_by_their_bonds": {"C to 1 Si; N to 1 Si (×2)": 2, "N to 1 Si (×2)": 1}}, "known_errors": ["Against 9 binding energies of H, O and small molecules on Ru, Rh and Ir, derived from measurements, the mean absolute error was 0.33 eV (29% of the mean size) in rev-vdW-DF2, 0.49 (43%) in r²SCAN+rVV10, 0.33 (29%) in optB88-vdW and 0.29 (25%) in RPBE. In rev-vdW-DF2, all of them were too strong. RPBE's error is mostly that of NH₃ and two alkanes, which it binds too weakly or not at all. In rev-vdW-DF2, 7 differences between them of over 0.2 eV (0.61 on average) were 25% off, and 100% had the right sign. So rev-vdW-DF2 missed our pass mark (0.2 eV and 25%, with differences under 50% off and 85% right in sign). Trends between faces are barely tested. No measured case had a halogen, a precursor or a large ligand, or was on Mo or a compound.", "That check is of clean faces. Among spectators only two values were checked, water's binding among O on Ru and CO's barrier to burning among O on Rh (with 0.44 of a layer, against the measured 0.5), and the mean absolute error was 0.18 eV (20% of the mean size) in rev-vdW-DF2, 0.33 (37%) in r²SCAN+rVV10, 0.18 (21%) in optB88-vdW and 0.27 (30%) in RPBE. These are too few for a pass.", "A lower arrangement may exist. A fragment that is no step's reactant has seldom had such a start.", "Of 161 random states and tops on covered faces, a search twice as long from another seed found one lower by over 0.1 eV for 29 (18%), by 1.12 eV at most, and only a higher one for 25. It found one for 1 of the 2 that had none.", "In 14 random cases with no spin in the narrower cells, VASP's r²SCAN+rVV10 gave the saddles' heights over their two ends within 0.008 eV of this program's on average (1.0% of their mean size), and 0.04 eV at worst."], "search": "The learned potential PET-MAD relaxed 120 starts, and then 64 changes to the lowest. Some were set aside, as it broke up (20 starts); it bonded to a spectator (1 start). Another learned potential relaxed the lowest again. DFT relaxed 4 of the proposed structures.", "reaction": "SiH4(g) + HI(g) → SiH2I* + 1.5 H2(g)", "its_energy_eV": {"covered": {"rev-vdW-DF2": -1.86, "r²SCAN+rVV10": -1.99, "optB88-vdW": -1.96, "RPBE": -0.89, "range": "1.10 eV, 66% of their mean size (0.13 eV without RPBE)", "signs": "agree"}, "clean": {"rev-vdW-DF2": -1.83, "r²SCAN+rVV10": -1.95, "optB88-vdW": -1.88, "RPBE": -1.16}}, "rise_from_the_clean_face_eV": {"rev-vdW-DF2": -0.02, "r²SCAN+rVV10": -0.03, "optB88-vdW": -0.07, "RPBE": 0.27, "range": "0.34 eV, of values near zero (0.05 eV without RPBE)", "signs": "differ, but only by RPBE's"}, "in_rev-vdW-DF2": {"bonded": "Si to 1 Si", "bonded_on_the_clean_face": "Si to 1 Si", "bonds_to_the_slab_Å": {"Si1–Si(s)": [2.33]}, "own_bonds_Å": {"Si1–H2": 1.5, "Si1–H3": 1.5, "Si1–I4": 2.54}, "bader_charge_e": -0.31, "bader_charges_e": {"Si1": 1.53, "H2": -0.65, "H3": -0.64, "I4": -0.55}, "work_function_eV": {"the_layer_alone": 3.22, "with_it": 3.56}, "wavenumbers_cm-1": "17 32 59 86 256 314 395 610 692 871 2111 2132", "to_the_nearest_spectators_Å": ["H3–H(l) 2.40", "H3–H(l) 2.57", "I4–H(l) 3.03"], "structure_Å": "Si1 0.00 0.00 2.22; H2 -1.41 0.35 2.58; H3 0.40 -1.21 3.00; I4 1.39 1.82 3.32; Si(s) 0.47 -0.18 -0.06; H(l) 0.17 -3.57 2.64; H(l) 2.51 -2.46 2.20; H(l) 2.27 4.70 3.05"}, "notes": ["Some of the clean face's values are from a cell of another width."], "run_times": ["a search for a fragment's layers with the learned potential PET-MAD (240 atoms): 5,788 s on 16 vCPUs (AMD EPYC).", "anneals by molecular dynamics, and relaxations with a learned potential, and not DFT (165 atoms): 123 s on one shared H100.", "relaxations with a learned potential, and not DFT, 2 runs (165 to 169 atoms): 2 s each on one shared H100.", "rev-vdW-DF2 relaxation of a slab in our DFT code, 9 runs (165 to 169 atoms): 231 to 584 s each on 16 vCPUs (AMD EPYC, Intel Xeon).", "rev-vdW-DF2 single point on a slab in our DFT code, with a search for lower electronic states, 4 runs (165 to 169 atoms): 68 to 994 s each on 16 vCPUs (AMD EPYC, Intel Xeon).", "a search for a fragment's poses with the learned potential PET-MAD (124 atoms): 361 s on 16 vCPUs (Intel Xeon).", "a search for a fragment's poses among spectators with the learned potential PET-MAD (169 atoms): 1,458 s on 16 vCPUs (AMD EPYC).", "r²SCAN+rVV10 single point on a slab in our DFT code, with a search for lower electronic states, 2 runs (165 to 169 atoms): 362 to 473 s each on 16 vCPUs (Intel Xeon).", "optB88-vdW single point on a slab in our DFT code, with a search for lower electronic states, 2 runs (165 to 169 atoms): 99 to 208 s each on 16 vCPUs (AMD EPYC, Intel Xeon).", "RPBE single point on a slab in our DFT code, with a search for lower electronic states, 2 runs (165 to 169 atoms): 69 to 90 s each on 16 vCPUs (AMD EPYC).", "rev-vdW-DF2 force constants of an adsorbate by finite differences in our DFT code (169 atoms): 1,568 s on 16 vCPUs (Intel Xeon)."]}